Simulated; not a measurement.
{"formula": "CsH2AsO4", "space_group": "Fdd2", "property": "phonon spectrum", "method": {"name": "harmonic phonons by finite displacements in r²SCAN", "program": "The DFT code for the forces and phonopy 4.13 for the dynamical matrices, with our own scripts for the force constants, their interpolation and the sums", "known_error": "In our tests of r²SCAN on insulators without moments, the highest optical frequency at Γ, without any longitudinal shift, was typically 1.3% from the measured one (91 crystals) and the entropy at 298 K 1.2% (62), with nine in ten within about 6 and 4%, but one soft polar mode was 30% too low. Those tests had phonopy's usual interpolation, and not this one, which hasn't been tested against measurement. It's least sure for the softest sound waves, which it can make too stiff or too soft, and so for the displacements, above all in layers, chains or molecules."}, "notes": ["The force constants are from frozen waves at 5 distinct wavevectors, on a superlattice that is at least 13 Å across.", "The LO–TO splitting is from Born charges and ε∞ found by perturbation theory with r²SCAN.", "The sums over the modes are given whether or not the crystal survives to each temperature, and leave out anharmonicity and thermal expansion.", "An instability between the calculated wavevectors could be missed, as could a weak one to a uniform strain.", "The Debye temperature is that of a Debye spectrum with the same mean frequency, and can lie far from the usual one, which rests on the sound waves.", "Wavevectors q are in the reciprocal axes of the conventional cell.", "The remaining notes are on the crystal's structure and ground state.", "The gap in r²SCAN is typically 20 to 30% too narrow, by our tests."], "structure": {"cell": {"a": 11.192, "b": 11.605, "c": 7.887}, "sites": [["Cs", "8a", 0, 0, 0], ["H", "16b", 0.0716, 0.2091, 0.634], ["As", "8a", 0, 0, 0.5195], ["O", "16b", 0.0269, 0.3812, 0.1305], ["O", "16b", 0.1191, 0.0266, 0.3842]], "relaxed_in": "r²SCAN", "starting_structure": "a measured one, of the deuterated compound, from the Crystallography Open Database"}, "values": {"has_imaginary_modes": false, "highest_frequency_cm-1": 2688, "optical_frequencies_at_gamma_cm-1": [56, 57, 58, 59, 64, 81, 83, 89, 91, 124, 134, 171, 174, 207, 211, 268, 272, 296, 339, 339, 356, 356, 358, 427, 433, 723, 740, 742, 744, 824, 865, 872, 872, 991, 1007, 1008, 1015, 1273, 1279, 1279, 1286, 2529, 2534, 2537, 2687], "frequencies_at_zone_boundary_cm-1": {"q = (0, 0, 1)": [21, 21, 43, 43, 55, 55, 64, 64, 91, 91, 97, 97, 113, 113, 193, 193, 205, 205, 272, 272, 332, 332, 339, 339, 390, 390, 414, 414, 737, 737, 744, 744, 854, 854, 872, 872, 1004, 1004, 1010, 1010, 1280, 1280, 1281, 1281, 2528, 2528, 2662, 2662], "q = (1/2, 1/2, 1/2)": [30, 38, 49, 53, 61, 68, 69, 76, 79, 83, 89, 94, 121, 124, 155, 191, 206, 218, 262, 271, 311, 333, 342, 353, 371, 403, 405, 432, 728, 741, 744, 749, 834, 859, 876, 886, 998, 1007, 1010, 1015, 1275, 1279, 1282, 1285, 2531, 2541, 2612, 2676], "q = (0, 1, 0)": [38, 38, 53, 53, 57, 57, 69, 69, 86, 86, 93, 93, 130, 130, 153, 153, 225, 225, 278, 278, 312, 312, 341, 341, 371, 371, 428, 428, 734, 734, 744, 744, 841, 841, 896, 896, 1001, 1001, 1012, 1012, 1274, 1274, 1285, 1285, 2535, 2535, 2666, 2666], "q = (1, 0, 0)": [39, 39, 50, 50, 59, 59, 66, 66, 88, 88, 98, 98, 116, 116, 165, 165, 215, 215, 267, 267, 324, 324, 347, 347, 398, 398, 425, 425, 733, 733, 752, 752, 839, 839, 882, 882, 1001, 1001, 1013, 1013, 1279, 1279, 1283, 1283, 2532, 2532, 2666, 2666]}, "dispersion_cm-1": {"(ζ, 0, 0)": {"ζ = 0": [0, 0, 0, 56, 57, 59, 62, 64, 81, 89, 91, 91, 124, 134, 171, 174, 207, 222, 268, 272, 296, 339, 356, 356, 358, 420, 427, 433, 723, 742, 745, 758, 824, 865, 872, 872, 991, 1008, 1012, 1015, 1273, 1279, 1286, 1289, 2529, 2537, 2663, 2687], "ζ = 1/2*": [22, 37, 40, 51, 55, 59, 63, 72, 78, 89, 92, 94, 121, 125, 156, 196, 199, 214, 267, 271, 309, 334, 343, 355, 376, 418, 421, 430, 726, 740, 747, 755, 828, 855, 877, 879, 994, 1007, 1011, 1015, 1274, 1280, 1284, 1287, 2530, 2535, 2662, 2680], "ζ = 1": [39, 39, 50, 50, 59, 59, 66, 66, 88, 88, 98, 98, 116, 116, 165, 165, 215, 215, 267, 267, 324, 324, 347, 347, 398, 398, 425, 425, 733, 733, 752, 752, 839, 839, 882, 882, 1001, 1001, 1013, 1013, 1279, 1279, 1283, 1283, 2532, 2532, 2666, 2666]}, "(0, ζ, 0)": {"ζ = 0": [0, 0, 0, 57, 57, 58, 59, 66, 83, 89, 91, 91, 123, 141, 171, 198, 207, 211, 268, 272, 296, 339, 339, 356, 358, 362, 427, 435, 723, 740, 742, 745, 824, 872, 872, 919, 991, 1007, 1008, 1021, 1273, 1279, 1279, 1287, 2534, 2537, 2663, 2687], "ζ = 1/2*": [21, 35, 39, 54, 56, 57, 65, 72, 78, 88, 91, 92, 123, 138, 156, 176, 216, 223, 271, 274, 305, 320, 342, 354, 358, 370, 426, 432, 726, 740, 741, 746, 829, 857, 884, 911, 995, 1006, 1008, 1018, 1273, 1277, 1282, 1287, 2533, 2538, 2661, 2681], "ζ = 1": [38, 38, 53, 53, 57, 57, 69, 69, 86, 86, 93, 93, 130, 130, 153, 153, 225, 225, 278, 278, 312, 312, 341, 341, 371, 371, 428, 428, 734, 734, 744, 744, 841, 841, 896, 896, 1001, 1001, 1012, 1012, 1274, 1274, 1285, 1285, 2535, 2535, 2666, 2666]}, "(0, 0, ζ)": {"ζ = 0": [0, 0, 0, 56, 57, 58, 59, 64, 81, 83, 89, 107, 123, 134, 171, 174, 211, 217, 268, 291, 305, 339, 339, 356, 358, 365, 427, 433, 723, 740, 745, 759, 843, 865, 872, 872, 991, 1007, 1015, 1023, 1278, 1279, 1279, 1286, 2529, 2534, 2552, 2687], "ζ = 1/2*": [28, 29, 38, 41, 62, 64, 69, 70, 84, 86, 87, 91, 120, 127, 179, 183, 208, 216, 261, 274, 320, 333, 344, 351, 368, 381, 418, 428, 726, 741, 745, 753, 844, 867, 868, 872, 997, 1005, 1009, 1019, 1278, 1279, 1280, 1285, 2529, 2529, 2585, 2687], "ζ = 1": [21, 21, 43, 43, 55, 55, 64, 64, 91, 91, 97, 97, 113, 113, 193, 193, 205, 205, 272, 272, 332, 332, 339, 339, 390, 390, 414, 414, 737, 737, 744, 744, 854, 854, 872, 872, 1004, 1004, 1010, 1010, 1280, 1280, 1281, 1281, 2528, 2528, 2662, 2662]}}, "density_of_states": {"bin_width_cm-1": 200, "percent_of_modes": [33, 20, 5, 8, 10, 7, 8, 0, 0, 0, 0, 0, 4, 4]}, "mean_frequency_cm-1": 650, "mean_frequency_by_element_cm-1": {"Cs": 59, "H": 1548, "As": 306, "O": 436}, "debye_temperature_of_the_mean_frequency_K": 1248, "widest_gap_cm-1": 1239, "branch_groups": [{"branches": 14, "range_cm-1": [0, 141], "kinetic_energy_percent": {"Cs": 43, "O": 35, "As": 21}}, {"branches": 4, "range_cm-1": [151, 226], "kinetic_energy_percent": {"O": 85, "As": 12}}, {"branches": 10, "range_cm-1": [261, 435], "kinetic_energy_percent": {"O": 85, "As": 12}}, {"branches": 4, "range_cm-1": [723, 759], "kinetic_energy_percent": {"O": 83, "As": 15}}, {"branches": 4, "range_cm-1": [824, 919], "kinetic_energy_percent": {"O": 79, "As": 17}}, {"branches": 4, "range_cm-1": [991, 1023], "kinetic_energy_percent": {"H": 94}}, {"branches": 4, "range_cm-1": [1273, 1289], "kinetic_energy_percent": {"H": 95}}, {"branches": 2, "range_cm-1": [2528, 2541], "kinetic_energy_percent": {"H": 92}}, {"branches": 2, "range_cm-1": [2552, 2688], "kinetic_energy_percent": {"H": 93}}], "zero_point_energy_meV_per_atom": 121.0, "vibrational_free_energy_meV_per_atom": {"50 K": 120, "100 K": 117, "200 K": 104, "298 K": 85, "600 K": -3, "1000 K": -167}, "vibrational_entropy_J_per_K_mol_atoms": {"50 K": 3.9, "100 K": 8.7, "200 K": 16.0, "298 K": 21.6, "600 K": 33.8, "1000 K": 44.6}, "isochoric_heat_capacity_J_per_K_mol_atoms": {"50 K": 5.4, "100 K": 8.7, "200 K": 12.6, "298 K": 15.2, "600 K": 19.7, "1000 K": 22.2}, "isochoric_specific_heat_at_298_K_J_per_g_K": 0.443, "mean_on_site_force_constant_N_per_m": {"Cs": 32, "H": 174, "As": 813, "O": 312}, "rms_displacement_along_one_axis_at_298_K_Å": {"Cs": 0.165, "H": 0.187, "As": 0.141, "O": 0.171}, "rms_displacement_along_one_axis_at_0_K_Å": {"Cs": 0.05, "H": 0.125, "As": 0.046, "O": 0.072}, "rms_displacement_by_axis_at_298_K_Å": {"Cs": {"a": 0.177, "b": 0.173, "c": 0.142}, "H": {"a": 0.187, "b": 0.185, "c": 0.188}, "As": {"a": 0.144, "b": 0.142, "c": 0.135}, "O": {"a": 0.17, "b": 0.167, "c": 0.176}}}, "ground_state": {"method": "r²SCAN", "program": "dft", "energy_above_hull_meV_per_atom": 0, "magnetic_order": "none"}, "notes_on_the_results": {"notes": ["For the interpolation, each force constant, apart from the dipoles' part, which is summed by Ewald's method, is shared among its pair's periodic images, with weights that fall as the seventh power of their distance, and the shares are then adjusted to meet Born and Huang's conditions of rotational invariance and zero stress. That leaves the modes at the superlattice's own wavevectors as they were calculated.", "The optical frequencies at Γ are without the shift of the longitudinal modes, which takes none above the highest.", "The zone's boundary is listed only where a wave doubles the cell. The softest mode there has 51% of its kinetic energy on Cs, 25% on As and 24% on O.", "The dispersion's lines are in the reciprocal axes of the conventional cell, and run from Γ up to the wave that doubles the primitive cell. A point with * is interpolated, which is least sure for the lowest branches, and can make a real mode imaginary, or an imaginary one real. At ζ = 0 the longitudinal modes have their shift for that direction."]}, "run_times": {"this_property": ["r²SCAN single point, 113 runs: from 11 s (16 atoms, 32 k-points) to 25 s (32 atoms, 16 k-points) on 4 vCPUs (AMD EPYC), summing to 37 min.", "r²SCAN DFPT permittivity and Born charges with their ground state (16 atoms, 32 k-points, further k-points of its own for the field's response): 12 s on 16 vCPUs (AMD EPYC).", "phonopy, phonon spectrum and thermal properties from given force constants (16 atoms): 3 s on 4 vCPUs (AMD EPYC).", "phonopy, phonon spectrum and thermal properties from given force constants (16 atoms): 12 s on 1 vCPU (Intel Xeon).", "phonopy, phonon density of states from given force constants (16 atoms): 4 s on 1 vCPU (Intel Xeon).", "phonopy, phonon dispersion from given force constants (16 atoms): 1 s on 1 vCPU (Intel Xeon).", "Together these used 2.5 vCPU-hours."]}}